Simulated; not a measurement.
{"formula": "La2PdPt3Sn4", "space_group": "P-4m2", "property": "electric field gradients and quadrupole couplings", "method": {"name": "r²SCAN", "program": "dft", "known_error": "In our tests on 74 crystals, 83 quadrupole couplings of various elements lay typically 10% from the measured ones, and within 25% four times in five, though small ones can be far off."}, "notes": ["Spin–orbit coupling is left out, which can move the gradients at and beside Pt and Sn. In our tests it moved some heavy elements' by next to nothing, and Bi's in Bi₂Se₃ by over half."], "caution": "Some of these results are doubtful; see the notes after them.", "values": {"sites": null}, "structure": {"cell": {"a": 4.63, "c": 10.603}, "sites": [["La", "2g", 0, 0.5, 0.245], ["Pd", "1a", 0, 0, 0], ["Pt", "1b", 0.5, 0.5, 0], ["Pt", "2g", 0, 0.5, 0.6275], ["Sn", "1c", 0.5, 0.5, 0.5], ["Sn", "1d", 0, 0, 0.5], ["Sn", "2g", 0, 0.5, 0.8748]], "relaxed_in": "r²SCAN", "starting_structure": "a calculated one from the Alexandria database"}, "ground_state": {"method": "r²SCAN", "program": "dft", "energy_above_hull_meV_per_atom": 2, "magnetic_order": "none"}, "notes_on_the_results": {"notes": ["The gradients are for atoms at rest. Vzz is the tensor's principal value of largest size, in 10²¹ V/m², and η its asymmetry. A site's number counts its element's sites in the structure's order. None is given as a value, since a gradient at Pt didn't settle.", "The gradient at Pt1 didn't settle, since its Vzz of about −0.81 changes by 0.23 on a coarser mesh of k-points.", "The gradient at Pt2 didn't settle, since its Vzz of about +0.62 changes by 0.35 on a coarser mesh of k-points.", "Vzz at other sites: La +3.64, Pd +1.71, Sn1 −10.5, Sn2 −10.4, Sn3 +1.70.", "At another element's site that isn't called unsure, a coarser mesh of k-points may change the gradient by up to a quarter, or by 0.04 × 10²¹ V/m² where it is small."]}, "run_times": {"this_property": ["r²SCAN single point with electric field gradients (10 atoms, 1,690 k-points, 800 eV cutoff): 2.2 min on 16 vCPUs (AMD EPYC).", "r²SCAN single point with electric field gradients (10 atoms, 784 k-points, 800 eV cutoff): 3.0 min on 4 vCPUs (AMD EPYC).", "Together these used 48 vCPU-minutes."]}}